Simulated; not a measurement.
{"formula": "MgCdSeS", "space_group": "P3m1", "property": "spin–orbit splittings at the band edges", "method": {"name": "r²SCAN with spin–orbit coupling", "program": "dft", "known_error": "In our tests on 11 semiconductors with no atom heavier than tellurium, r²SCAN's split-off energies were typically 5% under the measured ones (in Carrier and Wei, arXiv:cond-mat/0403409), while its gaps are usually too narrow, and its spin splittings have had only one test against measurement (Sakano et al., arXiv:1205.3005)."}, "notes": ["The bands, and so the gap, were made self-consistent with spin–orbit coupling, with no atom moved.", "The remaining notes are on the crystal's structure and ground state.", "The gap in r²SCAN+rVV10 is typically 20 to 30% too narrow, by our tests."], "values": {"r²SCAN_gap_without_the_coupling_eV": 2.0, "r²SCAN_gap_with_the_coupling_eV": 1.89, "valence_top_at": "Γ", "conduction_bottom_at": "Γ", "valence_spin_splitting_meV": 0, "valence_spin_splitting_coefficient_α_eV_Å": "under 0.05", "conduction_spin_splitting_meV": 0, "conduction_spin_splitting_coefficient_α_eV_Å": 0.12}, "structure": {"cell": {"a": 4.158, "c": 6.79}, "sites": [["Mg", "1a", 0, 0, 0], ["Cd", "1b", "1/3", "2/3", 0.4708], ["Se", "1a", 0, 0, 0.6208], ["S", "1b", "1/3", "2/3", 0.0972]], "relaxed_in": "r²SCAN+rVV10", "starting_structure": "a calculated one from the Open Quantum Materials Database"}, "ground_state": {"method": "r²SCAN+rVV10", "program": "dft", "energy_above_hull_meV_per_atom": 64, "magnetic_order": "none"}, "notes_on_the_results": {"notes": ["Without the coupling, neither edge is a threefold level that lies clear of the other bands, so no split-off energy is given.", "Spins at the valence edge: the band's two branches lie within 1 meV of each other. Near Γ they have no splitting that is linear in k, or one with a coefficient under 0.05 eV Å.", "Spins at the conduction edge: the band's two branches lie within 1 meV of each other. Near Γ they part by 2αk, with a linear coefficient α of 0.12 eV Å across [0 0 1] and next to nothing along it. The spins circle round the point at right angles to k, in Rashba's pattern. Their component along any one axis makes up at most 50% of their squared length, with each direction of k weighted by its splitting squared. By the same measure, Rashba's pattern makes up 100%."]}, "run_times": {"this_property": ["r²SCAN single point, 2 runs (4 atoms): 6 s (144 k-points) and 9 s (450 k-points) on 4 vCPUs (AMD EPYC).", "r²SCAN single point with band energies, 2 runs (4 atoms, 144 k-points): 6 s (bands at 82 k-points) and 6 s (bands at 4 k-points) on 4 vCPUs (AMD EPYC).", "r²SCAN+SOC single point with band energies (4 atoms, 144 k-points, with a search for the band edges over many further k-points): 10 s on 16 vCPUs (AMD EPYC).", "Together these used 4.5 vCPU-minutes."]}}